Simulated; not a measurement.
{"formula": "Sc4Co7Si6", "space_group": "Im-3m", "property": "electric field gradients and quadrupole couplings", "method": {"name": "r²SCAN", "program": "dft", "known_error": "In our tests on 74 crystals, none a known magnet or with a U, 83 quadrupole couplings lay typically 10% from the measured ones, but small ones can be far off, and in four salts with nearly degenerate d orbitals Fe's Mössbauer splittings were mostly 1.6 to 3 times too large."}, "notes": ["The gradients are for atoms at rest. Vzz is the tensor's principal value of largest size. A coupling is the size of eQVzz/h, for the isotope's tabulated quadrupole moment Q (Stone, IAEA, INDC(NDS)-0833, 2021). A site's number counts its element's sites in the structure's order.", "The remaining notes are on the crystal's structure and ground state.", "r²SCAN puts the magnetic metals Cr, Fe and Co too low in energy beside many of their compounds, so one that has been made can seem unstable, most of all where that element is among its competing phases."], "caution": "Some of these results are doubtful; see the notes after them.", "structure": {"cell": {"a": 7.653}, "sites": [["Sc", "8c", 0.25, 0.25, 0.25], ["Co", "2a", 0, 0, 0], ["Co", "12d", 0.25, 0, 0.5], ["Si", "12e", 0.3232, 0, 0]], "relaxed_in": "r²SCAN", "starting_structure": "a calculated one from the Open Quantum Materials Database"}, "values": {"sites": {"Sc": {"Vzz_1e21_V_per_m2": 5.55, "asymmetry": 0.01, "Vzz_axis": "along ⟨111⟩", "isotope": "45Sc", "quadrupole_coupling_size_MHz": 29.5, "highest_NQR_line_MHz": 6.33}, "Co1": {"Vzz_1e21_V_per_m2": 0.14, "asymmetry": 0.0, "isotope": "59Co", "quadrupole_coupling_size_MHz": 1.46, "highest_NQR_line_MHz": 0.314}, "Co2": {"Vzz_1e21_V_per_m2": 3.45, "asymmetry": 0.0, "isotope": "59Co", "quadrupole_coupling_size_MHz": 35.0, "highest_NQR_line_MHz": 7.5}, "Si": {"Vzz_1e21_V_per_m2": 1.74, "asymmetry": 0.0}}}, "ground_state": {"method": "r²SCAN", "program": "dft", "energy_above_hull_meV_per_atom": 36, "magnetic_order": "antiferromagnetic"}, "notes_on_the_results": {"notes": ["Among the atoms of Sc, Vzz lies along 4 different directions.", "At Co1, Co2 and Si, a coarser mesh of k-points may change the gradient by up to a quarter, or by 0.04 × 10²¹ V/m² where it is small.", "The gradients are those of the magnetic state, whose order, uneven filling of the orbitals or slight distortion can give a site a gradient or an asymmetry that the structure's symmetry forbids. Where it makes a site's atoms differ, the largest is given. Vzz runs from +1.56 to +1.74 at Si. An NQR line leaves out the hyperfine field of that order, which would split it.", "The remaining notes are on the crystal's structure and ground state.", "DFT often gives a metal weak moments that the real one lacks, so this one's may not be real."]}, "run_times": {"this_property": ["r²SCAN single point with electric field gradients, 2 runs (34 atoms, spin-polarised): 55 s (128 k-points) and 68 s (250 k-points) on 16 vCPUs (AMD EPYC)."]}}